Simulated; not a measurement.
{"formula": "Mg2Au3", "space_group": "I4/mmm", "property": "orbital make-up of the electronic states", "method": {"name": "r²SCAN, with Löwdin's projections of the states", "program": "our DFT code", "known_error": "In our tests on 61 crystals, our DFT code and VASP agreed within 0.05 eV on a centre and 1 point on a share nine times in ten, but another choice of orbitals often changes a share by 10 to 60% of itself, and typically moves a centre by 0.1 eV, or by 0.3 for an early metal's d and 0.7 for a metal's p."}, "notes": ["Our DFT code projects the states on free atoms' orbitals, made orthogonal by Löwdin's method, and our own script averages over energy, so counts and shares are approximate.", "A shell's centre is the mean energy of the middle 80% of its filled states, over all its element's atoms, and its marks are the means around their 10% and 90% points. Its count includes its share of the bonds, so a formally empty shell has one too.", "Energies are from the Fermi level, and states are counted down to −12 eV. A shell may have gaps between its marks, so its centre is a mean and needn't be a level. Weight in a distant band can pull a mark far out, and the centre too.", "Densities of states are of both spins, and are converged to about 5%, except beside narrow peaks and in dips. Those at the Fermi level are averaged over about 0.1 eV, so beside a steep edge they take in its tail.", "These states are calculated without spin–orbit coupling, which would split Au 5d."], "caution": "Some of these results are doubtful; see the notes after them.", "values": {"filled_shells": {"Au 5d": {"electrons_per_atom": 9.8, "centre_eV": -4.8, "lower_mark_eV": -6.2, "upper_mark_eV": -3.3}}, "states_at_the_fermi_level_per_eV_per_atom": 0.25, "mean_states_per_eV_per_atom_in_ranges_from_the_fermi_level": {"−1.5 to 0 eV": 0.27, "−0.3 to 0 eV": 0.26, "0 to 0.3 eV": 0.24, "0 to 1.5 eV": 0.25}, "shares_at_the_fermi_level_percent": {"Au 5d": 10, "the rest": 90}, "states_at_the_fermi_level_per_eV_per_atom_of_its_element": {"Au 5d": 0.04}}, "structure": {"cell": {"a": 3.421, "c": 14.949}, "sites": [["Mg", "4e", 0, 0, 0.3949], ["Au", "2a", 0, 0, 0], ["Au", "4e", 0, 0, 0.1953]], "relaxed_in": "r²SCAN", "starting_structure": "a calculated one from the Alexandria database"}, "ground_state": {"method": "r²SCAN", "program": "our DFT code", "energy_above_hull_meV_per_atom": 0, "magnetic_order": "none"}, "notes_on_the_results": {"notes": ["Within 1.5 eV of the Fermi level the density of states, per eV and atom and averaged over about 0.1 eV, is highest (0.30) at −0.65 eV. Within 1.5 eV of the Fermi level it is lowest (0.23) at the upper end of that range.", "The rest of the states lies in shells that aren't named, such as most elements' outer s, or in no orbital, as between the atoms. At the Fermi level it is so large that the named shells are a poor description. Most metals' empty p shells aren't projected on, so their neighbours' counts and shares take in part of that weight."]}, "run_times": {"this_property": ["Our DFT code, r²SCAN single point with density of states (5 atoms, 11×11×11 k-mesh, 20×20×20 k-mesh for the density of states): 15 s on 16 vCPUs (AMD EPYC)."]}}